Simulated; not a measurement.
{"formula": "ZrRuIrIn", "space_group": "F-43m", "property": "orbital make-up of the electronic states", "method": {"name": "r²SCAN, with Löwdin's projections of the states", "program": "our DFT code", "known_error": "In our tests on 61 crystals, our DFT code and VASP agreed within 0.05 eV on a centre and 1 point on a share nine times in ten, but another choice of orbitals often changes a share by 10 to 60% of itself, and typically moves a centre by 0.1 eV, or by 0.3 for an early metal's d and 0.7 for a metal's p."}, "notes": ["Our DFT code projects the states on free atoms' orbitals, made orthogonal by Löwdin's method, and our own script averages over energy, so counts and shares are approximate.", "A shell's centre is the mean energy of the middle 80% of its filled states, over all its element's atoms, and its marks are the means around their 10% and 90% points. Its count includes its share of the bonds, so a formally empty shell has one too.", "Energies are from the Fermi level, and states are counted down to −12 eV, or −17 for Zr 4d, In 5s and In 5p. A shell may have gaps between its marks, so its centre is a mean and needn't be a level. Weight in a distant band can pull a mark far out, and the centre too.", "Densities of states are of both spins, and are converged to about 5%, except beside narrow peaks and in dips. Those at the Fermi level are averaged over about 0.1 eV, so beside a steep edge they take in its tail.", "The rest of the states lies in shells that aren't named, such as most elements' outer s, or in no orbital, as between the atoms. Most metals' empty p shells aren't projected on, so their neighbours' counts and shares take in part of that weight.", "These states are calculated without spin–orbit coupling, which would split In 5p and Ir 5d."], "structure": {"cell": {"a": 6.465}, "sites": [["Zr", "4a", 0, 0, 0], ["Ru", "4c", 0.25, 0.25, 0.25], ["Ir", "4d", 0.75, 0.75, 0.75], ["In", "4b", 0.5, 0.5, 0.5]], "relaxed_in": "r²SCAN", "starting_structure": "a calculated one from the Open Quantum Materials Database"}, "values": {"filled_shells": {"Zr 4d": {"electrons_per_atom": 2.9, "centre_eV": -3.36, "lower_mark_eV": -6.0, "upper_mark_eV": -1.4}, "Ru 4d": {"electrons_per_atom": 7.5, "centre_eV": -2.49, "lower_mark_eV": -4.6, "upper_mark_eV": -1.4}, "Ir 5d": {"electrons_per_atom": 8.0, "centre_eV": -3.38, "lower_mark_eV": -4.9, "upper_mark_eV": -1.7}, "In 5s": {"electrons_per_atom": 1.1, "centre_eV": -7.15, "lower_mark_eV": -8.7, "upper_mark_eV": -2.2}, "In 5p": {"electrons_per_atom": 2.2, "centre_eV": -3.97, "lower_mark_eV": -6.0, "upper_mark_eV": -1.4}}, "states_at_the_fermi_level_per_eV_per_atom": 0.072, "mean_states_per_eV_per_atom_in_ranges_from_the_fermi_level": {"−1.5 to 0 eV": 0.43, "−0.3 to 0 eV": 0.032, "0 to 0.3 eV": 0.25, "0 to 1.5 eV": 0.68}, "shares_at_the_fermi_level_percent": {"Ru 4d": 50, "Ir 5d": 33, "Zr 4d": 10, "In 5p": 5, "the rest": 2}, "states_at_the_fermi_level_per_eV_per_atom_of_its_element": {"Zr 4d": 0.029, "Ru 4d": 0.14, "Ir 5d": 0.096, "In 5s": 0.0, "In 5p": 0.014}}, "ground_state": {"method": "r²SCAN", "program": "our DFT code", "energy_above_hull_meV_per_atom": 0, "magnetic_order": "none"}, "notes_on_the_results": {"notes": ["Within 1.5 eV of the Fermi level the density of states, per eV and atom and averaged over about 0.1 eV, is highest (1.42) at −1.40 eV. Within 1.5 eV of the Fermi level it is lowest (0.030) at −0.15 eV."]}, "run_times": {"this_property": ["Our DFT code, r²SCAN single point with density of states (4 atoms, 10×10×10 k-mesh, 18×18×18 k-mesh for the density of states): 27 s on 4 vCPUs (AMD EPYC)."]}}